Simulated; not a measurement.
{"property": "formation energy and charge levels of a defect in a 2D semiconductor or insulator", "host": "monolayer MoS₂ (2H)", "formula": "MoS2", "defect": "Y on a site of Mo beside an adatom of H", "symbol": "Y_Mo–H_ad", "series": ["Atoms on a site of Mo, beside an adatom of H, in monolayer MoS₂, with what is put in changing", "Monolayers with Y on the site of a cation beside H as an adatom, with the host changing"], "method": "Plane-wave PAW DFT in our DFT code, on a free-standing monolayer that repeats only in its plane, with no symmetry and no vibrations. r²SCAN+rVV10 made 109 rough relaxations in a cell of 48 sites at one k-point, from different sites, remade bonds, random moves and net spins, and from the lowest neutral shapes among 120 relaxations in the learned potential PET-MAD and in another. r²SCAN+rVV10 relaxed the lowest few at each charge in the main cell of 108 sites at Γ, and HSE06, which has no dispersion here, relaxed the lowest few of those, and each charge's shape at the next. r²SCAN+rVV10 also tried HSE06's lowest. rev-vdW-DF2 relaxed only r²SCAN+rVV10's lowest, or failing that HSE06's. Each of these three functionals has its own lattice, which is held. Forces were brought under 0.025 eV/Å. The charges from −2 to +2 were tried. The screened hybrid is a single point on HSE06's structure. It is r²SCAN with a share of exact exchange that follows the sheet's calculated screening, from 6% at short range to 100% at long range. Spin–orbit coupling is only in the values that name it, which are single points with any moment along the normal. Each listed charge's lowest state in the main cell was tested by our DFT code's search for lower electronic states. A charged cell is corrected to a lone defect by our own form of the dielectric-slab correction (after Komsa and others, Phys. Rev. X 4, 031044), with r²SCAN+rVV10's static polarisabilities and the far atoms' potentials.", "lab_check_and_known_error": "This kind missed its lab check for levels, sites and ionisation energies, and passed it for the type of doping. The levels were measured by tunnelling in Mo and W dichalcogenides on substrates, while these sheets are free, and are themselves uncertain by 0.1 to 0.35 eV. With spin–orbit shifts added, HSE06's one-electron levels missed 21 measured depths by 0.30 eV on average (14% of the gap, against a mark of 10%), mostly by being shallower, and ordered 87% of clearly different pairs rightly. Its charge transition levels missed 12 by 0.29 eV (15%), the screened hybrid's by 0.27 (14%), and both ordered only 55% rightly. HSE06 had the measured type of doping in 24 of 26 cases, and the site, shape or spin in 10 of 14, some of them measured on thicker crystals, and two hosts' ionisation energies missed by 3% on average. Before doubtful measurements were set aside those were 25 of 29, 10 of 15 and, for three hosts, 6%. No formation energy was checked against a measurement. In r²SCAN+rVV10, and mostly in Mo and W dichalcogenides, a cell about twice as large moved formation energies and levels by 0.02 eV on average (under 1% of the mean energy or gap), though a shallow carrier's can move by 0.2. In that functional VASP repeated 49 formation energies to 0.02 eV on average (0.7% of their mean size), and 99 levels to under 0.01 eV (0.3% of the gap). In 59 cases from across this kind, a search with three times the starts found an HSE06 state that was over 0.1 eV lower (4% of a typical gap) at 10 of 195 charges, by up to 0.85 eV, though at none in a Mo or W dichalcogenide.", "definitions": "A defect counts as named while its guests stay near their sites and no other atom leaves its own by most of a bond. Other defects of the same atoms, such as swaps, weren't searched in full. Charge transition levels are thermodynamic, between the lowest shapes and spins found at each charge, and include the weakly screened energy of charging a sheet in vacuum. Of the band gaps, only the screened hybrid's and G₀W₀'s have that energy too, so a level just beyond another method's edge (a negative depth) can be inside a free sheet's gap. The screened hybrid's depths can be a few tenths of an eV too large, as its gap is mostly wider than G₀W₀'s and lacks spin–orbit coupling. A substrate or a dielectric would narrow the gap, and make donors and acceptors shallower. A carrier spreads over the cell if its mean weight on the outer half of the atoms is over 60% of that on all. A charge that is only such a carrier isn't counted, and a method that doesn't hold a charge has no value for its levels. A defect that is positive at mid-gap acts as a donor, and one that is negative as an acceptor, while a neutral one may still be a deep trap. There two charges are given where a level lies within 0.1 eV, and a neutral defect's spread carrier counts as given up. The screening length is 2π times the in-plane polarisability. One-electron levels are Kohn–Sham eigenvalues above that method's valence band, aligned by the far atoms with no charge correction. They're among the ten bands on either side of the last filled one, less those that spread over the cell. Without spin or spin–orbit coupling each holds two electrons. HSE06's solid reservoirs have r²SCAN+rVV10's cells, which are scaled to its own minimum unless they hold layers, chains or molecules. In a limit that is rich in one of the host's elements, the monolayer sets the other's, and no further compound is considered. A method in which the monolayer is unstable against its elements has no such limits. Heights count from the bent sheet, and nearest atoms are in Å from the defect's middle, with z along the normal. Moments are Hirshfeld's. A small v is a vacancy.", "notes": ["In HSE06 and r²SCAN+rVV10 neutral Y_Mo–H_ad is metastable, since the same atoms are lower as another defect, which is described at the end. No barrier between them was calculated, and no other neutral value is of that form.", "Y_Mo–H_ad(+1) has another spin within 0.05 eV in HSE06, so its spin is undecided.", "Y_Mo–H_ad(+1) has opposed moments in HSE06, which favours them, so it may be a broken-symmetry stand-in for the true spin state. Its largest moment is 0.4 μB there, and 0.4 in r²SCAN+rVV10.", "Y_Mo–H_ad(0) has another spin within 0.05 eV in HSE06, so its spin is undecided.", "Y_Mo–H_ad(0) has opposed moments in HSE06, which favours them, so it may be a broken-symmetry stand-in for the true spin state. Its largest moment is 0.4 μB there, and 0.2 in r²SCAN+rVV10.", "Y_Mo–H_ad(-2) fits the model of its charge poorly, so its correction is less sure.", "In HSE06 the level to the charge +2 lies well inside the valence band, and isn't listed.", "In HSE06 the charge +1 is stable over less than 0.15 eV, which is within the method's error."], "host_values": {"lattice_constants_Å": {"HSE06": [3.15], "r²SCAN+rVV10": [3.172], "rev-vdW-DF2": [3.17]}, "bonds_in_HSE06_Å": {"Mo–S": [2.39]}, "band_gap_eV": {"HSE06": 2.22, "screened hybrid": 2.75, "r²SCAN+rVV10": 1.77, "rev-vdW-DF2": 1.73, "r²SCAN+rVV10 with spin–orbit coupling": 1.73, "G₀W₀ from r²SCAN, on HSE06's structure": 2.49}, "valence_band_from_the_vacuum_eV": {"HSE06": -6.38, "screened hybrid": -6.66, "r²SCAN+rVV10": -6.16, "rev-vdW-DF2": -6.16, "r²SCAN+rVV10 with spin–orbit coupling": -6.12}, "static_screening_length_in_r²SCAN+rVV10_Å": 42.2, "formation_energy_eV_per_formula_unit": {"HSE06": -2.92, "r²SCAN+rVV10": -2.78, "rev-vdW-DF2": -2.68}}, "formation_energy_when_neutral_eV": {"caution": "Some of these results are doubtful; see the notes after them.", "from hcp Y, H₂ gas and bcc Mo": {"HSE06": 1.43, "r²SCAN+rVV10": 1.0, "rev-vdW-DF2": 1.21}, "on the two limits": "They are lower bounds, since a guest's own compounds with the host's elements may form first, which can raise them by several eV.", "Mo-rich, with Y from hcp Y and H from H₂ gas": {"HSE06": 1.43, "r²SCAN+rVV10": 1.0, "rev-vdW-DF2": 1.21}, "S-rich, with Y from hcp Y and H from H₂ gas": {"HSE06": -1.5, "r²SCAN+rVV10": -1.78, "rev-vdW-DF2": -1.46}, "notes_on_the_results": {"caution": ["At the charge 0 the same atoms were 0.1 eV lower as another defect, in HSE06, which isn't counted."]}}, "energy_to_part_it_into_its_two_neutral_defects_eV": {"HSE06": 1.56, "r²SCAN+rVV10": 1.5, "rev-vdW-DF2": 1.54}, "charge_with_the_Fermi_level_at_mid_gap": {"HSE06": "0 or -1", "screened hybrid": "0 or -1", "r²SCAN+rVV10": "0 or -1", "rev-vdW-DF2": "0 or -1"}, "charges_stable_within_the_gap": {"HSE06": [1, 0, -1, -2], "screened hybrid": [1, 0, -1, -2]}, "charge_transition_levels": [{"transition": "(+1/0)", "caution": "Some of these results are doubtful; see the notes after them.", "from_the_vacuum_eV": {"HSE06": -6.25, "screened hybrid": -6.25, "r²SCAN+rVV10": -6.26, "rev-vdW-DF2": -6.32, "r²SCAN+rVV10 with spin–orbit coupling": -6.25}, "above_the_valence_band_eV": {"HSE06": 0.13, "screened hybrid": 0.41, "r²SCAN+rVV10": -0.1, "rev-vdW-DF2": -0.16, "r²SCAN+rVV10 with spin–orbit coupling": -0.12}, "below_the_conduction_band_eV": {"HSE06": 2.09, "screened hybrid": 2.34, "r²SCAN+rVV10": 1.86, "rev-vdW-DF2": 1.89, "r²SCAN+rVV10 with spin–orbit coupling": 1.85}, "notes_on_the_results": {"caution": ["At the charge 0 the same atoms were 0.1 eV lower as another defect, in HSE06, which isn't counted."]}}, {"transition": "(0/-1)", "caution": "Some of these results are doubtful; see the notes after them.", "from_the_vacuum_eV": {"HSE06": -5.35, "screened hybrid": -5.36, "r²SCAN+rVV10": -5.31, "rev-vdW-DF2": -5.33, "r²SCAN+rVV10 with spin–orbit coupling": -5.31}, "above_the_valence_band_eV": {"HSE06": 1.02, "screened hybrid": 1.3, "r²SCAN+rVV10": 0.85, "rev-vdW-DF2": 0.83, "r²SCAN+rVV10 with spin–orbit coupling": 0.81}, "below_the_conduction_band_eV": {"HSE06": 1.2, "screened hybrid": 1.45, "r²SCAN+rVV10": 0.92, "rev-vdW-DF2": 0.9, "r²SCAN+rVV10 with spin–orbit coupling": 0.91}, "notes_on_the_results": {"caution": ["At the charge 0 the same atoms were 0.1 eV lower as another defect, in HSE06, which isn't counted."]}}, {"transition": "(-1/-2)", "from_the_vacuum_eV": {"HSE06": -4.33, "screened hybrid": -4.33, "r²SCAN+rVV10": -4.3, "rev-vdW-DF2": -4.37, "r²SCAN+rVV10 with spin–orbit coupling": -4.3}, "above_the_valence_band_eV": {"HSE06": 2.04, "screened hybrid": 2.33, "r²SCAN+rVV10": 1.86, "rev-vdW-DF2": 1.79, "r²SCAN+rVV10 with spin–orbit coupling": 1.82}, "below_the_conduction_band_eV": {"HSE06": 0.18, "screened hybrid": 0.42, "r²SCAN+rVV10": -0.09, "rev-vdW-DF2": -0.07, "r²SCAN+rVV10 with spin–orbit coupling": -0.09}}], "agreement_of_the_methods": "HSE06, r²SCAN+rVV10 and rev-vdW-DF2 agree on the sign of the formation energy from the elements, and span 0.43 eV, or 30% of the largest. HSE06, screened hybrid, r²SCAN+rVV10 and rev-vdW-DF2 agree on its charge at mid-gap, though a level lies close to there. From the vacuum, the 4 functionals' (+1/0) levels span 0.07 eV, or 3% of HSE06's gap. From the vacuum, the 4 functionals' (0/-1) levels span 0.05 eV, or 2% of HSE06's gap. From the vacuum, the 4 functionals' (-1/-2) levels span 0.07 eV, or 3% of HSE06's gap.", "states": [{"charge": 1, "method": "HSE06", "net_spin_μB": 1, "structure": "One Y lies 0.05 Å along the normal and 0.06 Å sideways from a site of Mo, with 6 S at 2.59 (×3), 2.61 (×2) and 2.63 Å and 6 Mo at 3.24 (×2), 3.29 (×2) and 3.37 (×2) Å. One H lies 1.25 Å beyond the sheet's outer plane of atoms, leaning from its nearest atom, with 1 S at 1.35 Å. The Y and the H are 3.85 Å apart.", "largest_moments_μB": ["Mo 0.42", "Mo -0.38", "Mo 0.38", "Mo 0.32", "Mo 0.28", "Mo -0.28", "Y 0.08"], "Bader_charges_e": ["Y +1.80", "H +0.10"], "one_electron_levels_in_the_gap_eV": {"HSE06": ["0.82: up, empty, 57% on Mo, 36% on S, 7% on Y", "1.84: up, empty, 70% on Mo, 28% on S", "0.74: down, empty, 65% on Mo, 29% on S, 6% on Y", "1.04: down, empty, 54% on Mo, 37% on S, 8% on Y", "2.05: down, empty, 71% on Mo, 27% on S"], "r²SCAN+rVV10 with spin–orbit coupling": ["0.28: empty", "0.37: empty", "0.53: empty", "1.43: empty", "1.59: empty"]}, "charge_correction_eV": 0.8, "nearest_atoms": ["Y 1.12 0.64 -0.05", "H -1.12 -0.64 2.81", "S -0.69 -0.39 1.56", "S -0.73 -0.41 -1.53", "S 2.87 -0.43 -1.62", "S 1.06 2.70 -1.62", "S 1.06 2.68 1.57", "S 2.85 -0.42 1.58", "S -2.17 -3.10 1.58", "S -3.77 -0.31 1.58", "Mo 2.65 3.49 -0.01", "Mo 4.36 0.56 -0.01", "Mo -0.63 -2.23 0.01", "Mo -2.25 0.60 0.01", "Mo -0.54 3.48 -0.01", "Mo 2.75 -2.20 -0.01", "S 1.08 -3.03 1.52", "S -2.10 2.47 1.53"], "next_states_found": [{"higher_by_eV": {"HSE06": 0.02}, "net_spin_μB": 3, "structure": "One Y lies 0.06 Å sideways from a site of Mo, with 6 S at 2.60 (×5) and 2.63 Å and 6 Mo at 3.23 (×2), 3.29 (×2) and 3.37 (×2) Å. One H lies 1.25 Å beyond the sheet's outer plane of atoms, leaning from its nearest atom, with 1 S at 1.35 Å. The Y and the H are 3.85 Å apart."}, {"higher_by_eV": {"HSE06": 0.16}, "net_spin_μB": 1, "structure": "One Y lies 0.12 Å along the normal from a site of Mo, with 1 H at 2.32 Å, 6 S at 2.55, 2.58 (×2), 2.63 (×2) and 2.86 Å and 6 Mo at 3.28 (×4) and 3.29 (×2) Å. One H lies 2.04 Å along the normal and 0.83 Å sideways from a site of Mo, with 1 S at 1.37 Å and 1 Y at 2.32 Å. The Y and the H are 2.31 Å apart. Its moments are opposed (a broken-symmetry state), so this isn't a true gap between multiplets."}]}, {"charge": 0, "method": "HSE06", "net_spin_μB": 0, "structure": "One Y lies 0.06 Å along the normal and 0.05 Å sideways from a site of Mo, with 6 S at 2.57 (×2), 2.60 (×2) and 2.62 (×2) Å and 6 Mo at 3.24 (×2), 3.25, 3.30 (×2) and 3.35 Å. One H lies 1.23 Å beyond the sheet's outer plane of atoms, leaning from its nearest atom, with 1 S at 1.34 Å. The Y and the H are 3.89 Å apart.", "largest_moments_μB": ["Mo -0.40", "Mo 0.33", "Mo 0.28", "Mo -0.25", "Mo 0.08", "Mo -0.07", "S 0.06"], "Bader_charges_e": ["Y +1.78", "H +0.08"], "one_electron_levels_in_the_gap_eV": {"HSE06": ["0.21: up, filled, 64% on Mo, 30% on S, 5% on Y", "1.05: up, empty, 56% on Mo, 36% on S, 8% on Y", "2.12: up, empty, 72% on Mo, 27% on S", "0.24: down, filled, 63% on Mo, 31% on S, 5% on Y", "0.93: down, empty, 54% on Mo, 38% on S, 7% on Y", "2.14: down, empty, 75% on Mo, 24% on S"], "r²SCAN+rVV10 with spin–orbit coupling": ["0.04 (×2): filled", "0.13: filled", "0.19: filled", "0.46: empty", "0.56: empty"]}, "nearest_atoms": ["Y 1.15 0.65 -0.07", "H -1.15 -0.65 2.78", "S -0.64 -0.37 1.56", "S 2.91 -0.40 -1.62", "S -0.69 -0.38 -1.55", "S 1.09 2.70 1.56", "S 2.88 -0.38 1.58", "S 1.10 2.72 -1.62", "S -3.72 -0.29 1.57", "S -2.11 -3.07 1.57", "Mo -2.20 0.61 0.00", "Mo -0.54 -2.20 0.01", "Mo 4.38 0.57 -0.01", "Mo 2.74 -2.17 -0.01", "Mo 2.69 3.51 -0.02", "Mo -0.49 3.50 -0.02", "S -2.05 2.48 1.52", "S 1.12 -3.03 1.54"], "next_states_found": [{"higher_by_eV": {"HSE06": 0.04}, "net_spin_μB": 2, "structure": "One Y lies 0.05 Å sideways from a site of Mo, with 6 S at 2.59 (×3) and 2.61 (×3) Å and 6 Mo at 3.22, 3.25 (×2), 3.30 (×2) and 3.35 Å. One H lies 1.23 Å beyond the sheet's outer plane of atoms, leaning from its nearest atom, with 1 S at 1.34 Å. The Y and the H are 3.87 Å apart."}, {"higher_by_eV": {"HSE06": 0.14}, "net_spin_μB": 0, "structure": "One Y lies 0.11 Å along the normal from a site of Mo, with 1 H at 2.28 Å, 6 S at 2.54, 2.57, 2.60, 2.62, 2.64 and 2.82 Å and 6 Mo at 3.23 (×2), 3.27 (×2) and 3.30 (×2) Å. One H lies 2.03 Å along the normal and 0.81 Å sideways from a site of Mo, with 1 S at 1.38 Å and 1 Y at 2.28 Å. The Y and the H are 2.28 Å apart. Its moments are opposed (a broken-symmetry state), so this isn't a true gap between multiplets."}]}, {"charge": -1, "method": "HSE06", "net_spin_μB": 1, "structure": "One Y lies 0.05 Å along the normal from a site of Mo, with 6 S at 2.57, 2.59 (×3) and 2.61 (×2) Å and 6 Mo at 3.25 (×4) and 3.28 (×2) Å. One H lies 1.19 Å beyond the sheet's outer plane of atoms, leaning from its nearest atom, with 1 S at 1.35 Å. The Y and the H are 3.90 Å apart.", "largest_moments_μB": ["Mo 0.33", "Mo 0.33", "Y 0.08", "Mo 0.07", "Mo 0.07"], "Bader_charges_e": ["Y +1.76", "H +0.06"], "one_electron_levels_in_the_gap_eV": {"HSE06": ["0.18: up, filled, 66% on Mo, 30% on S", "0.26: up, filled, 67% on Mo, 29% on S", "0.46: up, filled, 50% on Mo, 42% on S, 8% on Y", "0.33: down, filled, 65% on Mo, 30% on S, 5% on Y", "0.37: down, filled, 60% on Mo, 34% on S, 6% on Y", "1.23: down, empty, 55% on Mo, 37% on S, 8% on Y"], "r²SCAN+rVV10 with spin–orbit coupling": ["0.13: filled", "0.24: filled", "0.28: filled", "0.35: filled", "0.44: filled", "0.77: empty"]}, "charge_correction_eV": 0.72, "nearest_atoms": ["Y 0.00 -1.36 -0.06", "H 0.00 1.36 2.74", "S 0.00 0.65 1.59", "S 0.00 0.71 -1.59", "S -1.76 -2.36 1.58", "S 1.76 -2.36 1.58", "S 1.79 -2.37 -1.63", "S -1.79 -2.37 -1.63", "S 1.60 3.28 1.57", "S -1.60 3.28 1.57", "Mo 1.63 1.49 0.01", "Mo -1.63 1.49 0.01", "Mo 3.25 -1.35 -0.01", "Mo -3.25 -1.35 -0.01", "Mo 1.69 -4.14 -0.02", "Mo -1.70 -4.14 -0.02", "S 3.18 0.48 1.53", "S -3.18 0.47 1.53"], "next_states_found": [{"higher_by_eV": {"HSE06": 0.06}, "net_spin_μB": 1, "structure": "One Y lies 0.09 Å along the normal from a site of Mo, with 1 H at 2.24 Å, 6 S at 2.54, 2.59 (×2), 2.63 (×2) and 2.78 Å and 6 Mo at 3.22 (×2), 3.25 (×2) and 3.29 (×2) Å. One H lies 2.03 Å along the normal and 0.76 Å sideways from a site of Mo, with 1 S at 1.38 Å and 1 Y at 2.24 Å. The Y and the H are 2.24 Å apart."}]}, {"charge": -2, "method": "HSE06", "net_spin_μB": 0, "structure": "One Y lies 0.05 Å sideways from a site of Mo, with 6 S at 2.58 (×4) and 2.60 (×2) Å and 6 Mo at 3.21 (×2), 3.25 (×2) and 3.31 (×2) Å. One H lies 1.17 Å beyond the sheet's outer plane of atoms, leaning from its nearest atom, with 1 S at 1.35 Å. The Y and the H are 3.89 Å apart.", "Bader_charges_e": ["Y +1.74", "H +0.03"], "one_electron_levels_in_the_gap_eV": {"HSE06": ["0.42: filled, 63% on Mo, 32% on S, 5% on Y", "0.46: filled, 62% on Mo, 33% on S, 5% on Y", "0.73: filled, 51% on Mo, 41% on S, 8% on Y"], "r²SCAN+rVV10 with spin–orbit coupling": ["0.38 (×2): filled", "0.45 (×2): filled", "0.71 (×2): filled"]}, "charge_correction_eV": 2.99, "nearest_atoms": ["Y 1.19 0.69 -0.02", "H -1.19 -0.69 2.73", "S -0.57 -0.33 1.59", "S -0.60 -0.35 -1.59", "S 1.14 2.71 -1.63", "S 2.91 -0.36 -1.63", "S 1.15 2.70 1.62", "S 2.91 -0.35 1.62", "S -2.06 -3.03 1.57", "S -3.65 -0.27 1.57", "Mo -0.50 -2.16 0.01", "Mo -2.12 0.65 0.01", "Mo 4.40 0.64 -0.01", "Mo 2.75 3.49 -0.01", "Mo -0.45 3.49 0.01", "Mo 2.79 -2.14 0.00", "S 1.17 -2.98 1.54", "S -2.00 2.50 1.54"], "next_states_found": [{"higher_by_eV": {"HSE06": 0.03}, "net_spin_μB": 0, "structure": "One Y lies 0.09 Å along the normal from a site of Mo, with 1 H at 2.19 Å, 6 S at 2.58 (×3), 2.61 (×2) and 2.77 Å and 6 Mo at 3.24 (×4) and 3.25 (×2) Å. One H lies 1.98 Å along the normal and 0.71 Å sideways from a site of Mo, with 1 S at 1.40 Å and 1 Y at 2.19 Å. The Y and the H are 2.19 Å apart."}]}], "lowest_neutral_shapes_of_the_search": [{"method": "r²SCAN+rVV10, roughly, in the small cell", "above_the_lowest_eV": 0.0, "net_spin_μB": 0, "structure": "One Y lies 0.05 Å sideways from a site of Mo, with 6 S at 2.58 (×3), 2.60 (×2) and 2.63 Å and 6 Mo at 3.23 (×2), 3.26 (×2) and 3.33 (×2) Å. One H lies 1.24 Å beyond the sheet's outer plane of atoms, leaning from its nearest atom, with 1 S at 1.35 Å. The Y and the H are 3.89 Å apart."}, {"method": "r²SCAN+rVV10, roughly, in the small cell", "above_the_lowest_eV": 0.07, "net_spin_μB": 0, "structure": "One Y lies 0.10 Å along the normal and 0.06 Å sideways from a site of Mo, with 1 H at 2.30 Å, 6 S at 2.53, 2.57, 2.60, 2.62, 2.65 and 2.81 Å and 6 Mo at 3.21, 3.24 (×2), 3.28 and 3.30 (×2) Å. One H lies 2.07 Å along the normal and 0.81 Å sideways from a site of Mo, with 1 S at 1.37 Å and 1 Y at 2.30 Å. The Y and the H are 2.31 Å apart."}, {"method": "r²SCAN+rVV10, roughly, in the small cell", "above_the_lowest_eV": 0.7, "net_spin_μB": 0, "structure": "One Y lies on a site of Mo, with 6 S at 2.60 (×3) and 2.61 (×3) Å and 6 Mo at 3.25 (×3) and 3.27 (×3) Å. One H lies 0.30 Å beyond the sheet's outer plane of atoms, with 1 S at 1.44 Å and 1 Mo at 1.95 Å. The Y and the H are 3.64 Å apart."}], "the_same_neutral_atoms_as_another_defect": {"lower_by_eV": {"HSE06": 0.08, "r²SCAN+rVV10": 0.13}, "method": "HSE06", "net_spin_μB": 0, "structure": "One Y lies on a site of Mo, with 1 H at 2.04 Å, 6 S at 2.60 (×2) and 2.62 (×4) Å and 6 Mo at 3.25 (×2) and 3.27 (×4) Å. One H lies in the sheet's middle plane, in a hollow, with 2 Mo at 1.81 Å and 1 Y at 2.04 Å. The Y and the H are 2.05 Å apart."}, "run_times": ["r²SCAN+rVV10 single point in our DFT code (48 atoms): 16 s on 4 vCPUs (AMD EPYC).", "r²SCAN+rVV10 rough relaxations of the search, up to eight in turn, in our DFT code, 16 runs (49 atoms): 111 to 911 s each on 4 vCPUs (AMD EPYC 9755).", "relaxations with a learned potential, and not DFT (49 atoms): 6 s on one shared H100.", "relaxations with the learned potential PET-MAD, and not DFT (49 atoms): 154 s on 16 vCPUs (Intel Xeon).", "r²SCAN+rVV10 single point in our DFT code, 7 runs (108 to 109 atoms): 28 to 155 s each on 16 vCPUs (AMD EPYC, AMD EPYC 9755, Intel Xeon 6975P-C).", "r²SCAN+rVV10 relaxation in our DFT code, 14 runs (109 atoms): 83 to 312 s each on 16 vCPUs (AMD EPYC 9755, Intel Xeon 6975P-C, Intel Xeon Platinum 8259CL, Intel Xeon Platinum 8488C).", "HSE06 single point in our DFT code (108 atoms): 13 s on one H200.", "HSE06 relaxation in our DFT code, 15 runs (109 atoms): 13 to 29 s each on one H100.", "r²SCAN+rVV10 search for a lower electronic state in our DFT code, 9 runs (109 atoms): 308 to 1,223 s each on 16 vCPUs (AMD EPYC 9755, Intel Xeon 6975P-C, Intel Xeon Platinum 8488C).", "HSE06 search for a lower electronic state in our DFT code, 9 runs (109 atoms): 38 to 97 s each on one H100.", "screened hybrid single point in our DFT code (108 atoms): 24 s on one H200.", "screened hybrid single point with a search for a lower electronic state in our DFT code, 5 runs (109 atoms): 42 to 126 s each on one H100.", "rev-vdW-DF2 single point in our DFT code (108 atoms): 30 s on 16 vCPUs (AMD EPYC).", "rev-vdW-DF2 relaxation with a search for a lower electronic state in our DFT code, 5 runs (109 atoms): 113 to 1,020 s each on 16 vCPUs (AMD EPYC 9755, Intel Xeon 6975P-C, Intel Xeon Platinum 8488C).", "r²SCAN+rVV10 spin–orbit single point in our DFT code (108 atoms): 11 s on one H200.", "r²SCAN+rVV10 spin–orbit single point with a search for a lower electronic state in our DFT code, 5 runs (109 atoms): 18 to 43 s each on one H100."]}